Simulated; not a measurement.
{"material": "amorphous Si₄O₅N₂", "defect": "Mo in place of Si", "method": "These results are calculated by density functional theory, in the hybrid HSE06 unless a key names another functional. The film is modelled by 6 periodic cells, with no surface, which were chosen from 32 for a low energy, a wide gap and few dangling bonds. First learned NEP potentials quenched them from the melt at about 4 K/ps and a chosen density, with springs against gas molecules, and the learned PET-MAD-S 1.6 annealed those. r²SCAN then aged each by keeping whichever of over 100 local disturbances lowered it, and r²SCAN+rVV10 relaxed it to zero stress. Plain r²SCAN then relaxed its atoms once more. Each site is a random Si atom of a cell. The film only relaxes about the defect, and isn't melted or annealed with it, so an impurity that was there during growth may be bonded otherwise. Our plane-wave PAW DFT code relaxed each charge at fixed volume and spin, first in r²SCAN (500 eV) from distorted starts and from the neighbouring charges' structures, and then in HSE06 (450 eV) from the best of those, at the k-point (¼, ¼, ¼), with Γ too for the band edges. Spin–orbit coupling and zero-point motion are left out. Charged cells have Kumagai and Oba's correction, and vertical levels that of Gake et al., both in our own code, with the film's dielectric constants from perturbation theory in r²SCAN, at Γ in one to three of its cells.", "known_error": "In our tests, mostly on vacancies, H and main-group guests in oxides and nitrides, a site's thermodynamic level in HSE06 moved by 0.05 eV in VASP at the same structures (root mean square), by 0.2 in a cell four times as large, and by 0.2 with 60% more starts, which moved a mean of six sites by 0.1. Most hardly moved, and a few by 1 eV or more. Those starts moved HSE06's vertical levels by 0.4 eV, and formation energies in both HSE06 and r²SCAN by 0.2, apart from two sites in Si₃N₄. Where we compared them, HSE06's gaps of such cells lay from about 1.5 eV under measured ones (SiO₂ and AlN) to about 1 over (Nb₂O₅), so whether a level near an edge is in a real film's gap isn't settled.", "check_against_measurements": "We found no measured level of an identified defect in an amorphous nitride. In HSE06, eleven vertical levels in amorphous oxides were 0.9 eV from measured absorption, photoemission and detrapping energies (root mean square), which misses our bar of 0.6, though an absorption also has the attraction that these leave out. The error in a change was 1.2 eV, against 2.1 for predicting none. HSE06's thermodynamic levels in two silicate glasses failed against redox potentials in melts: under 80% of pairs were in order, and changes were worse than predicting none. A melt compensates each charge and these cells don't, and the errors follow the defect's charge, by about 1 eV for each unit.", "warnings": ["Some of these results are doubtful; see the notes after them."], "definitions": "A level is the Fermi level at which two relaxed charges are equal in energy, whatever barrier lies between them. A vertical level keeps the atoms of its first charge, and has no attraction between electron and hole. Each method's edges are its own highest filled and lowest empty levels of the same cell with nothing added. They can be tail states, and they and the film's own traps can lie on the miscoordinated atoms that a fast quench leaves. U is the level at which a charge gains an electron less that at which it loses one. It is given only at sites where every carrier is on or beside the defect, and the spin on the Mo changes in both steps with no bond between anions made or broken, so its mean needn't be the difference of the mean levels. A carrier counts as spread if under about half of it lies in a sphere of 15 atoms' volume. So small a cell can't hold a shallow, hydrogen-like state. A state with no unpaired electron is spin-restricted. Each method has its own state of each charge, which is the lowest that it found, except that one with a spread carrier has to be 0.7 eV lower to count, and one with a carrier trapped elsewhere 0.5 eV. Charges that weren't tried can be lower, as the film itself can trap further carriers. A bond is any contact within 0.45 Å of the covalent radii's sum that no third atom bridges at over 80°. Formation energies have the Fermi level at the method's own valence edge, and exchange atoms with bcc Mo and Si. They leave out what the glass itself gained, where undoing the defect shows a gain. If the Mo held all the change, its formal valence would be the charge plus 4. An atom's spin or share is that in its Voronoi cell.", "charges_tried": ["+2", "+1", "0", "−1"], "site": "3 of 6", "place_angstrom": [8.73, 2.47, 10.25], "bonds_of_the_Si_that_was_there_in_r2scan": "O at 1.60, O at 1.61, O at 1.63, O at 1.65 Å", "the_host_cells_atoms_by_number_of_bonds_in_r2scan": {"N": {"2": 1, "3": 19}, "O": {"2": 49, "3": 1}, "Si": {"4": 40}}, "structure_before_relaxing_made_from_the_r2scan_host": {"lattice_angstrom": [[11.6, 0.267, -0.137], [0.267, 11.379, 0.111], [-0.137, 0.111, 11.269]], "positions_angstrom": {"N1": [10.66, 8.31, 9.76], "N2": [6.32, 10.65, 8.86], "N3": [9.03, 11.58, 1.66], "N4": [0.38, 2.73, 5.43], "N5": [5.75, 4.04, 0.46], "N6": [9.39, 2.13, 3.01], "N7": [0.46, 5.58, 5.05], "N8": [8.71, 9.1, 3.46], "N9": [8.63, 5.84, 7.69], "N10": [0.14, 0.65, 1.58], "N11": [6.67, 2.21, 2.33], "N12": [10.75, 4.31, 6.97], "N13": [6.75, 9.85, 6.01], "N14": [4.08, 11.04, 10.7], "N15": [3.14, 1.03, 8.37], "N16": [11.04, 7.17, 7.24], "N17": [11.23, 8.55, 4.75], "N18": [7.51, 11.49, 4.0], "N19": [1.23, 5.93, 2.29], "N20": [3.11, 2.29, 5.88], "O21": [8.53, 3.52, 9.01], "O22": [10.58, 6.41, 0.52], "O23": [11.06, 1.41, 7.45], "O24": [10.73, 4.4, 2.2], "O25": [3.9, 9.74, 8.29], "O26": [10.17, 6.84, 2.97], "O27": [8.75, 8.47, 7.62], "O28": [2.94, 11.08, 1.73], "O29": [3.9, 3.63, 8.17], "O30": [2.16, 3.85, 3.79], "O31": [10.66, 10.77, 3.22], "O32": [3.96, 5.94, 7.03], "O33": [4.07, 2.56, 1.99], "O34": [8.33, 3.08, 0.31], "O35": [1.47, 10.13, 3.6], "O36": [3.3, 7.2, 0.8], "O37": [1.34, 1.04, 10.48], "O38": [1.55, 10.59, 7.69], "O39": [4.62, 1.1, 4.02], "O40": [4.81, 9.13, 1.45], "O41": [5.85, 6.69, 0.59], "O42": [3.05, 4.59, 0.67], "O43": [1.83, 1.27, 3.64], "O44": [1.87, 7.54, 6.35], "O45": [5.56, 0.97, 6.52], "O46": [10.76, 10.06, 7.71], "O47": [6.25, 8.66, 4.02], "O48": [3.63, 11.07, 6.06], "O49": [3.56, 2.44, 10.71], "O50": [9.65, 4.41, 4.5], "O51": [1.16, 6.38, 10.83], "O52": [8.02, 4.45, 2.36], "O53": [11.61, 11.2, 5.51], "O54": [8.81, 10.16, 10.03], "O55": [7.75, 1.23, 9.98], "O56": [11.31, 10.87, 10.62], "O57": [6.25, 4.62, 7.84], "O58": [5.22, 0.18, 1.65], "O59": [1.4, 2.96, 7.97], "O60": [4.95, 8.57, 10.26], "O61": [7.26, 5.57, 10.06], "O62": [10.77, 5.58, 9.39], "O63": [6.6, 7.23, 6.44], "O64": [3.04, 6.22, 4.48], "O65": [4.67, 5.67, 9.63], "O66": [4.3, 8.2, 5.75], "O67": [10.1, 9.19, 1.02], "O68": [8.22, 11.56, 7.68], "O69": [10.29, 2.01, 10.48], "O70": [8.93, 7.15, 5.3], "Si71": [2.94, 1.07, 10.08], "Si72": [4.12, 3.39, 0.61], "Si73": [5.16, 1.51, 2.57], "Si74": [10.22, 0.91, 2.2], "Si75": [3.32, 6.95, 5.93], "Si76": [3.11, 10.95, 7.59], "Si77": [11.1, 5.98, 1.97], "Si78": [7.33, 9.91, 4.32], "Si79": [1.48, 0.11, 2.59], "Si80": [4.7, 5.01, 8.13], "Si81": [7.89, 1.13, 2.8], "Si82": [7.65, 4.85, 8.64], "Si83": [4.25, 1.02, 5.56], "Si84": [11.66, 11.25, 7.12], "Si85": [5.82, 5.58, 10.8], "Si86": [10.34, 5.67, 7.84], "Si87": [4.74, 7.85, 0.46], "Si88": [5.88, 8.44, 5.6], "Si89": [10.32, 8.54, 8.07], "Si90": [9.41, 10.02, 2.23], "Si91": [8.19, 7.19, 6.76], "Si92": [10.2, 9.68, 10.7], "Si93": [9.71, 7.88, 4.1], "Si94": [9.41, 3.85, 3.0], "Si95": [1.88, 2.52, 4.67], "Si96": [2.24, 5.98, 0.85], "Si97": [0.07, 2.6, 7.14], "Si98": [2.92, 2.53, 7.57], "Si99": [11.06, 4.46, 5.28], "Si100": [11.49, 0.99, 10.96], "Si101": [11.18, 6.78, 10.39], "Si102": [7.14, 3.5, 1.34], "Si103": [1.76, 5.41, 3.88], "Si104": [6.72, 11.09, 7.17], "Si105": [0.36, 7.08, 5.94], "Si106": [4.88, 10.02, 9.55], "Si107": [7.88, 11.23, 9.26], "Si108": [11.73, 10.12, 4.33], "Si109": [4.36, 10.63, 1.11], "Mo110": [8.73, 2.47, 10.25]}}, "gap_in_hse06_ev": 5.06, "gap_in_r2scan_ev": 4.09, "levels": [{"charges": "+2/+1", "above_valence_edge_in_hse06_ev": -0.18, "below_conduction_edge_in_hse06_ev": 5.24, "above_valence_edge_in_r2scan_ev": -0.53, "notes_on_hse06": ["Here it lies below the valence edge, so charge +2 is at best metastable."]}, {"charges": "+1/0", "above_valence_edge_in_hse06_ev": 1.24, "below_conduction_edge_in_hse06_ev": 3.82, "above_valence_edge_in_r2scan_ev": 0.76}, {"charges": "0/−1", "above_valence_edge_in_hse06_ev": 3.53, "below_conduction_edge_in_hse06_ev": 1.53, "above_valence_edge_in_r2scan_ev": 2.72}], "vertical_levels": [{"from_charge": "+2", "to_charge": "+1", "above_valence_edge_in_hse06_ev": 0.78, "below_conduction_edge_in_hse06_ev": 4.28}, {"from_charge": "+1", "to_charge": "+2", "above_valence_edge_in_hse06_ev": -1.45, "below_conduction_edge_in_hse06_ev": 6.52, "notes_on_hse06": ["Here it lies within the valence band."]}, {"from_charge": "+1", "to_charge": "0", "above_valence_edge_in_hse06_ev": 2.29, "below_conduction_edge_in_hse06_ev": 2.77}, {"from_charge": "0", "to_charge": "+1", "above_valence_edge_in_hse06_ev": 0.23, "below_conduction_edge_in_hse06_ev": 4.83}, {"from_charge": "0", "to_charge": "−1", "above_valence_edge_in_hse06_ev": 5.15, "below_conduction_edge_in_hse06_ev": -0.09, "notes_on_hse06": ["Here it lies within the conduction band."]}, {"from_charge": "−1", "to_charge": "0", "above_valence_edge_in_hse06_ev": 1.15, "below_conduction_edge_in_hse06_ev": 3.91}], "u_by_charge_in_hse06_ev": {"+1": 1.42, "0": 2.29}, "gained_by_the_glass_itself_in_hse06_ev": 0.05, "states_in_hse06": [{"charge": "+2", "unpaired_electrons": 0, "formation_energy_in_r2scan_ev": 3.97, "correction_included_in_hse06_ev": 1.55, "bonds_of_the_added_Mo": "O at 1.78, O at 1.80, O at 1.82, O at 1.88, N at 2.04 Å", "unpaired_electrons_tried_in_either_method": [0, 2], "starts": {"HSE06": 1, "r²SCAN": 15}, "largest_force_ev_per_angstrom": 0.044, "relaxed_positions_of_atoms_that_moved_over_0.15_angstrom": {"N2": [6.17, 10.48, 8.63], "N3": [9.24, 12.24, 1.02], "N5": [5.62, 4.13, 0.55], "N8": [8.79, 8.91, 3.64], "N13": [6.72, 10.01, 5.68], "N18": [7.79, 10.94, 2.87], "O21": [8.44, 3.43, 9.15], "O24": [10.6, 4.32, 2.17], "O25": [3.6, 9.72, 8.3], "O28": [2.87, 10.92, 1.76], "O31": [10.48, 10.81, 2.98], "O34": [8.17, 3.3, 0.39], "O35": [1.27, 10.25, 3.7], "O37": [1.41, 0.88, 10.44], "O38": [1.52, 10.83, 7.13], "O39": [4.79, 1.11, 4.02], "O42": [2.9, 4.56, 0.57], "O45": [5.66, 1.1, 6.46], "O46": [10.91, 10.07, 7.82], "O47": [6.23, 8.51, 3.9], "O48": [3.87, 11.06, 6.05], "O51": [1.12, 6.53, 10.88], "O52": [7.9, 4.45, 2.56], "O53": [11.07, 11.2, 5.44], "O55": [7.38, 1.12, 9.91], "O56": [11.26, 10.77, 10.82], "O58": [5.07, 0.23, 1.61], "O60": [4.78, 8.5, 10.2], "O63": [6.69, 7.38, 6.44], "O67": [9.63, 9.3, 1.0], "O69": [10.48, 1.94, 10.4], "O70": [9.05, 6.94, 5.4], "Si74": [10.27, 1.03, 2.07], "Si78": [7.32, 9.73, 4.06], "Si81": [7.89, 1.17, 2.33], "Si84": [11.54, 11.31, 7.0], "Si90": [9.14, 9.95, 2.38], "Si92": [10.05, 9.68, 10.75], "Si93": [9.8, 7.71, 4.21], "Si100": [11.62, 0.86, 11.01], "Si102": [6.95, 3.66, 1.5], "Si104": [6.67, 11.09, 7.0], "Si106": [4.72, 9.93, 9.45], "Si107": [7.69, 11.07, 9.14], "Si108": [11.49, 10.16, 4.3], "Mo110": [8.68, 2.19, 10.54]}}, {"charge": "+1", "unpaired_electrons": 1, "carriers": "on or beside the defect", "lowest_of_the_charges_tried_at_fermi_levels": "below 1.24 eV", "formation_energy_in_r2scan_ev": 3.44, "correction_included_in_hse06_ev": 0.46, "bonds_of_the_added_Mo": "O at 1.81, O at 1.81, O at 1.84, O at 1.89, N at 2.55 Å", "atoms_with_most_spin": [{"atom": "Mo110", "spin": 0.77}], "unpaired_electrons_tried_in_either_method": [1], "starts": {"HSE06": 1, "r²SCAN": 11}, "largest_force_ev_per_angstrom": 0.024, "relaxed_positions_of_atoms_that_moved_over_0.15_angstrom": {"N2": [6.16, 10.44, 8.64], "N3": [9.2, 11.88, 1.24], "N8": [8.79, 8.97, 3.49], "N13": [6.73, 9.96, 5.71], "N18": [7.7, 11.0, 3.02], "O21": [8.41, 3.4, 8.98], "O25": [3.59, 9.71, 8.31], "O28": [2.89, 10.88, 1.8], "O31": [10.5, 10.81, 3.07], "O34": [8.21, 3.2, 0.39], "O35": [1.3, 10.24, 3.75], "O37": [1.41, 0.87, 10.48], "O38": [1.51, 10.84, 7.19], "O39": [4.77, 1.09, 4.02], "O46": [10.89, 10.07, 7.83], "O47": [6.25, 8.46, 3.93], "O48": [3.84, 11.04, 6.07], "O52": [7.95, 4.46, 2.5], "O53": [11.09, 11.2, 5.48], "O55": [7.3, 1.09, 9.91], "O56": [11.25, 10.78, 10.79], "O58": [5.08, 0.25, 1.59], "O60": [4.78, 8.49, 10.2], "O67": [9.68, 9.23, 1.01], "O69": [10.49, 1.98, 10.51], "Si78": [7.34, 9.7, 4.06], "Si81": [7.9, 1.17, 2.41], "Si84": [11.53, 11.31, 7.03], "Si90": [9.09, 10.15, 2.24], "Si92": [10.05, 9.66, 10.77], "Si100": [11.61, 0.86, 11.04], "Si102": [7.01, 3.62, 1.46], "Si104": [6.67, 11.05, 7.01], "Si106": [4.72, 9.92, 9.46], "Si107": [7.67, 11.05, 9.16], "Si108": [11.48, 10.16, 4.31], "Mo110": [8.66, 2.17, 10.39]}}, {"charge": "0", "unpaired_electrons": 2, "carriers": "on or beside the defect", "lowest_of_the_charges_tried_at_fermi_levels": "above 1.24 eV and below 3.53 eV", "formation_energy_in_r2scan_ev": 4.2, "bonds_of_the_added_Mo": "O at 1.86, O at 1.90, O at 1.90, O at 1.97, N at 2.53 Å", "atoms_with_most_spin": [{"atom": "Mo110", "spin": 1.56}, {"atom": "O21", "spin": 0.1, "from_the_added_atom_angstrom": 2.0, "bonds": "Si at 1.60, Mo at 1.97 Å"}, {"atom": "O34", "spin": 0.1, "from_the_added_atom_angstrom": 1.9, "bonds": "Si at 1.62, Mo at 1.86 Å"}], "other_minima": [{"uncorrected_energy_over_this_in_hse06_ev": 0.42, "unpaired_electrons": 2}], "unpaired_electrons_tried_in_either_method": [0, 2], "starts": {"HSE06": 2, "r²SCAN": 15}, "largest_force_ev_per_angstrom": 0.017, "relaxed_positions_of_atoms_that_moved_over_0.15_angstrom": {"N2": [6.2, 10.43, 8.63], "N3": [9.23, 11.87, 1.26], "N13": [6.74, 9.97, 5.7], "N18": [7.71, 11.02, 3.03], "O21": [8.39, 3.44, 8.96], "O25": [3.61, 9.72, 8.33], "O28": [2.92, 10.88, 1.81], "O31": [10.52, 10.81, 3.08], "O34": [8.24, 3.3, 0.43], "O35": [1.32, 10.23, 3.75], "O37": [1.47, 0.82, 10.51], "O38": [1.53, 10.84, 7.22], "O39": [4.79, 1.12, 4.03], "O46": [10.92, 10.06, 7.82], "O47": [6.25, 8.48, 3.92], "O48": [3.85, 11.05, 6.07], "O52": [7.93, 4.48, 2.58], "O53": [11.13, 11.19, 5.48], "O55": [7.24, 1.05, 9.97], "O56": [11.33, 10.71, 10.85], "O60": [4.79, 8.49, 10.2], "O67": [9.65, 9.23, 0.99], "O69": [10.57, 1.89, 10.41], "Si78": [7.35, 9.72, 4.06], "Si81": [7.92, 1.18, 2.41], "Si84": [11.55, 11.31, 7.03], "Si90": [9.1, 10.18, 2.23], "Si100": [11.63, 0.83, 11.03], "Si102": [7.04, 3.64, 1.46], "Si106": [4.76, 9.92, 9.46], "Si107": [7.69, 11.11, 9.19], "Si108": [11.5, 10.16, 4.31], "Mo110": [8.69, 2.18, 10.45]}}, {"charge": "−1", "unpaired_electrons": 1, "carriers": "on or beside the defect", "lowest_of_the_charges_tried_at_fermi_levels": "above 3.53 eV", "formation_energy_in_r2scan_ev": 6.92, "correction_included_in_hse06_ev": 0.18, "bonds_of_the_added_Mo": "O at 1.88, O at 1.91, O at 1.93, O at 2.03, N at 2.40, Si at 2.53 Å", "atoms_with_most_spin": [{"atom": "Mo110", "spin": 0.94}, {"atom": "Si74", "spin": -0.1, "from_the_added_atom_angstrom": 2.5, "bonds": "N at 1.73, N at 1.74, N at 1.74, Mo at 2.53 Å"}], "other_minima": [{"uncorrected_energy_over_this_in_hse06_ev": 0.11, "unpaired_electrons": 3}, {"uncorrected_energy_over_this_in_hse06_ev": 0.16, "unpaired_electrons": 1}], "unpaired_electrons_tried_in_either_method": [1, 3], "starts": {"HSE06": 3, "r²SCAN": 24}, "largest_force_ev_per_angstrom": 0.015, "relaxed_positions_of_atoms_that_moved_over_0.15_angstrom": {"N2": [6.25, 10.49, 8.68], "N3": [9.13, 11.87, 1.25], "N5": [5.61, 4.14, 0.58], "N6": [9.32, 2.23, 2.91], "N8": [8.73, 8.93, 3.47], "N10": [0.18, 0.76, 1.49], "N13": [6.75, 9.97, 5.76], "N18": [7.79, 11.08, 3.17], "O25": [3.7, 9.72, 8.33], "O31": [10.58, 10.6, 3.01], "O34": [8.13, 3.41, 0.41], "O35": [1.36, 10.24, 3.68], "O37": [1.5, 0.74, 10.4], "O38": [1.54, 10.79, 7.3], "O42": [2.89, 4.53, 0.6], "O46": [10.9, 10.03, 7.77], "O48": [3.81, 11.03, 6.06], "O52": [7.85, 4.56, 2.61], "O53": [11.22, 11.17, 5.42], "O54": [8.89, 10.26, 9.84], "O55": [7.36, 1.1, 10.04], "O56": [11.39, 10.59, 10.85], "O67": [9.57, 9.25, 0.96], "O69": [10.61, 1.71, 10.13], "Si74": [10.15, 1.59, 1.53], "Si78": [7.37, 9.73, 4.1], "Si81": [7.95, 1.2, 2.47], "Si84": [11.57, 11.27, 6.98], "Si90": [9.17, 10.21, 2.28], "Si92": [10.06, 9.65, 10.77], "Si94": [9.3, 3.93, 3.06], "Si100": [11.66, 0.74, 10.91], "Si102": [6.99, 3.66, 1.51], "Si108": [11.52, 10.14, 4.22], "Mo110": [8.81, 2.19, 10.62]}}], "notes_on_the_results": {"warnings": ["HSE06 often shares a hole between two O in silica, as at five of our six sites of Al there, where spin resonance finds it on one."]}}